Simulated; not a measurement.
{"formula": "Cu2CdSnSe4", "space_group": "I-42m", "property": "phonon spectrum", "method": {"name": "harmonic phonons by finite displacements in r²SCAN", "program": "The DFT code for the forces and phonopy 4.13 for the interpolation, with our own scripts for the force constants and sums", "known_error": "In our tests on crystals that r²SCAN makes metals without moments, the entropy at 298 K was typically 2% from the measured one and at worst 13% too low (13 crystals), the highest optical frequency at Γ, without any longitudinal shift, typically 4% and at worst 14% (14), and the zone's boundary wasn't tested."}, "notes": ["The force constants are from frozen waves at 4 distinct wavevectors, on a superlattice that is at least 11 Å across.", "The electrons are smeared by 0.15 eV, which weakens any anomaly that comes from the Fermi surface.", "The sums over the modes are given whether or not the crystal survives to each temperature, and leave out anharmonicity, thermal expansion and the electrons' part.", "The k-points can move a metal's low modes far: in our tests a denser mesh raised one by half in one metal, and made a large imaginary one real in another.", "An instability that the Fermi surface causes between the calculated wavevectors could be missed, as could a weak one to a uniform strain.", "The Debye temperature is that of a Debye spectrum with the same mean frequency, and can lie far from the usual one, which rests on the sound waves.", "The dispersion's lines are in the reciprocal axes of the conventional cell, and run from Γ up to the wave that doubles the primitive cell. A point with * is interpolated, which is least sure for the lowest branches, and can make a real mode imaginary.", "Wavevectors q are in the reciprocal axes of the conventional cell.", "The values leave out spin–orbit coupling.", "The remaining notes are on the crystal's structure and ground state.", "r²SCAN puts Cu's and Ag's filled d levels too high, so such a compound's gap is typically 0.6 to 1.1 eV too narrow, and can close."], "caution": "Some of these results are doubtful; see the notes after them.", "structure": {"cell": {"a": 5.853, "c": 11.467}, "sites": [["Cu", "4d", 0, 0.5, 0.25], ["Cd", "2a", 0, 0, 0], ["Sn", "2b", 0, 0, 0.5], ["Se", "8i", 0.2441, 0.2441, 0.3595]], "relaxed_in": "r²SCAN", "starting_structure": "a measured one from the Crystallography Open Database"}, "values": {"has_imaginary_modes": false, "highest_frequency_cm-1": 237, "optical_frequencies_at_gamma_cm-1": [48, 48, 61, 65, 78, 78, 133, 137, 137, 167, 170, 170, 170, 181, 181, 182, 186, 187, 215, 215, 228], "frequencies_at_zone_boundary_cm-1": {"q = (1/2, 1/2, 0)": [39, 41, 43, 45, 46, 50, 66, 71, 113, 123, 128, 134, 168, 168, 172, 177, 180, 181, 183, 185, 192, 215, 215, 234], "q = (0, 0, 1)": [41, 41, 48, 48, 51, 53, 67, 67, 93, 104, 142, 142, 167, 173, 173, 177, 179, 179, 179, 187, 188, 217, 217, 237], "q = (1/2, 0, 1/2)": [44, 45, 56, 58, 58, 67, 73, 73, 103, 105, 127, 130, 161, 170, 173, 177, 179, 182, 184, 186, 189, 222, 222, 227]}, "dispersion_cm-1": {"(ζ, 0, 0)": {"ζ = 0": [0, 0, 0, 48, 48, 61, 65, 78, 78, 133, 137, 137, 167, 170, 170, 170, 181, 181, 182, 186, 187, 215, 215, 228], "ζ = 1/4*": [27, 35, 51, 51, 54, 60, 66, 75, 76, 130, 131, 132, 166, 169, 173, 173, 178, 181, 184, 184, 189, 218, 219, 226], "ζ = 1/2*": [43, 49, 54, 55, 63, 69, 70, 72, 96, 114, 120, 134, 161, 171, 172, 178, 180, 181, 182, 187, 189, 221, 224, 226], "ζ = 3/4*": [44, 50, 53, 53, 54, 59, 68, 68, 97, 109, 129, 139, 163, 170, 173, 179, 180, 182, 183, 185, 187, 218, 223, 233], "ζ = 1": [41, 41, 48, 48, 51, 53, 67, 67, 93, 104, 142, 142, 167, 173, 173, 177, 179, 179, 179, 187, 188, 217, 217, 237]}, "(ζ, ζ, 0)": {"ζ = 0": [0, 0, 0, 48, 48, 61, 65, 78, 78, 133, 137, 137, 167, 170, 170, 170, 181, 181, 182, 186, 187, 215, 215, 228], "ζ = 1/8*": [20, 21, 39, 49, 52, 60, 65, 76, 77, 132, 133, 135, 168, 169, 171, 172, 179, 180, 184, 186, 188, 215, 218, 227], "ζ = 1/4*": [34, 41, 49, 50, 57, 66, 70, 72, 75, 125, 133, 133, 167, 169, 174, 175, 177, 179, 185, 188, 188, 215, 221, 227], "ζ = 3/8*": [41, 45, 47, 48, 51, 56, 61, 73, 100, 123, 132, 134, 166, 168, 173, 176, 179, 180, 185, 185, 191, 215, 217, 232], "ζ = 1/2": [39, 41, 43, 45, 46, 50, 66, 71, 113, 123, 128, 134, 168, 168, 172, 177, 180, 181, 183, 185, 192, 215, 215, 234]}, "(0, 0, ζ)": {"ζ = 0": [0, 0, 0, 48, 48, 61, 65, 78, 78, 133, 137, 137, 167, 170, 170, 170, 181, 181, 182, 186, 187, 215, 215, 228], "ζ = 1/4*": [15, 15, 27, 48, 48, 60, 63, 76, 76, 132, 137, 137, 168, 170, 170, 171, 177, 181, 181, 186, 192, 215, 215, 229], "ζ = 1/2*": [28, 28, 49, 49, 52, 56, 61, 73, 73, 126, 139, 139, 169, 170, 171, 171, 177, 180, 180, 184, 194, 216, 216, 232], "ζ = 3/4*": [37, 37, 49, 49, 53, 54, 69, 69, 78, 115, 141, 141, 167, 173, 173, 174, 179, 179, 182, 182, 192, 217, 217, 236], "ζ = 1": [41, 41, 48, 48, 51, 53, 67, 67, 93, 104, 142, 142, 167, 173, 173, 177, 179, 179, 179, 187, 188, 217, 217, 237]}}, "density_of_states": {"bin_width_cm-1": 20, "percent_of_modes": [0, 3, 19, 12, 2, 4, 10, 0, 22, 16, 5, 7]}, "mean_frequency_cm-1": 133, "mean_frequency_by_element_cm-1": {"Cu": 112, "Cd": 96, "Sn": 137, "Se": 151}, "debye_temperature_of_the_mean_frequency_K": 254, "widest_gap_cm-1": 19, "branch_groups": [{"branches": 12, "range_cm-1": [0, 142], "kinetic_energy_percent": {"Cu": 36, "Se": 31, "Cd": 19, "Sn": 14}}, {"branches": 9, "range_cm-1": [161, 197], "kinetic_energy_percent": {"Se": 73, "Cu": 18}}, {"branches": 3, "range_cm-1": [215, 237], "kinetic_energy_percent": {"Se": 60, "Sn": 40}}], "zero_point_energy_meV_per_atom": 24.7, "vibrational_free_energy_meV_per_atom": {"50 K": 23, "100 K": 17, "200 K": -8, "298 K": -44, "600 K": -200, "1000 K": -466}, "vibrational_entropy_J_per_K_mol_atoms": {"50 K": 6.7, "100 K": 16.5, "200 K": 31.0, "298 K": 40.3, "600 K": 57.4, "1000 K": 70.0}, "isochoric_heat_capacity_J_per_K_mol_atoms": {"50 K": 10.2, "100 K": 18.1, "200 K": 22.8, "298 K": 23.9, "600 K": 24.7, "1000 K": 24.9}, "isochoric_specific_heat_at_298_K_J_per_g_K": 0.284, "mean_on_site_force_constant_N_per_m": {"Cu": 57, "Cd": 82, "Sn": 170, "Se": 122}, "rms_displacement_along_one_axis_at_298_K_Å": {"Cu": 0.143, "Cd": 0.132, "Sn": 0.103, "Se": 0.11}, "rms_displacement_along_one_axis_at_0_K_Å": {"Cu": 0.056, "Cd": 0.047, "Sn": 0.039, "Se": 0.044}, "rms_displacement_by_axis_at_298_K_Å": {"Cu": {"c": 0.15, "perpendicular to c": 0.139}, "Cd": {"c": 0.136, "perpendicular to c": 0.129}, "Sn": {"c": 0.102, "perpendicular to c": 0.104}, "Se": {"c": 0.109, "perpendicular to c": 0.11}}}, "ground_state": {"method": "r²SCAN", "program": "dft", "energy_above_hull_meV_per_atom": 7, "magnetic_order": "none"}, "notes_on_the_results": {"notes": ["The zone's boundary is listed only where a wave doubles the cell. The softest mode there has 42% of its kinetic energy on Cd, 34% on Se and 24% on Sn, and moves the atoms mostly perpendicular to c. Cd moves furthest.", "It's calculated as a metal, without LO–TO splitting, so if the real crystal has a gap, the top of each band of modes may be too low."]}, "run_times": {"this_property": ["r²SCAN single point (8 atoms, 576 k-points): 41 s on 4 vCPUs (AMD EPYC).", "r²SCAN single point, 34 runs: from 35 s (8 atoms, 576 k-points) to 1.9 min (16 atoms, 288 k-points) on 16 vCPUs, summing to 41 min.", "phonopy, phonon spectrum and thermal properties from given force constants (8 atoms): 2 s on 4 vCPUs (AMD EPYC).", "phonopy, phonon density of states from given force constants (8 atoms): 2 s on 4 vCPUs (AMD EPYC).", "phonopy, phonon dispersion from given force constants (8 atoms): 1 s on 4 vCPUs (AMD EPYC).", "Together these used 11 vCPU-hours."]}}